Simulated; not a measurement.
{"formula": "BaCaAl4O8", "space_group": "Imm2", "property": "electric field gradients and quadrupole couplings", "method": {"name": "r²SCAN", "program": "dft", "known_error": "In our tests on 74 crystals, 83 quadrupole couplings of various elements lay typically 10% from the measured ones, and within 25% four times in five, though small ones can be far off."}, "notes": ["The gradients are for atoms at rest. Vzz is the tensor's principal value of largest size. A coupling is the size of eQVzz/h, for the isotope's tabulated quadrupole moment Q (Stone, IAEA, INDC(NDS)-0833, 2021). A site's number counts its element's sites in the structure's order.", "The remaining notes are on the crystal's structure and ground state.", "The gap in r²SCAN is typically 20 to 30% too narrow, by our tests."], "caution": "Some of these results are doubtful; see the notes after them.", "values": {"sites": {"Ba": {"Vzz_1e21_V_per_m2": -11.3, "asymmetry": 0.13, "isotope": "137Ba", "quadrupole_coupling_size_MHz": 64.3, "highest_NQR_line_MHz": 32.3}, "Ca": {"Vzz_1e21_V_per_m2": -2.8, "asymmetry": 0.34, "isotope": "43Ca", "quadrupole_coupling_size_MHz": 2.76, "highest_NQR_line_MHz": 0.585}, "Al": {"Vzz_1e21_V_per_m2": -0.69, "asymmetry": 0.54, "Vzz_axis": "at 34° to its shortest bond (to O)", "isotope": "27Al", "quadrupole_coupling_size_MHz": 2.45, "highest_NQR_line_MHz": 0.7}, "O1": {"Vzz_1e21_V_per_m2": 2.52, "asymmetry": 0.3, "isotope": "17O", "quadrupole_coupling_size_MHz": 1.56, "highest_NQR_line_MHz": 0.46}, "O2": {"Vzz_1e21_V_per_m2": 2.86, "asymmetry": 0.31, "isotope": "17O", "quadrupole_coupling_size_MHz": 1.77, "highest_NQR_line_MHz": 0.521}, "O3": {"Vzz_1e21_V_per_m2": -2.56, "asymmetry": 0.9, "isotope": "17O", "quadrupole_coupling_size_MHz": 1.59, "highest_NQR_line_MHz": 0.427}}}, "structure": {"cell": {"a": 8.147, "b": 9.03, "c": 5}, "sites": [["Ba", "2a", 0, 0, 0], ["Ca", "2b", 0, 0.5, 0.4321], ["Al", "8e", 0.2047, 0.333, 0.9572], ["O", "4c", 0.2046, 0, 0.5592], ["O", "4d", 0, 0.3304, 0.0639], ["O", "8e", 0.2077, 0.3253, 0.6048]], "relaxed_in": "r²SCAN", "starting_structure": "a calculated one, made by putting other elements into a structure from the Materials Project or the Crystallography Open Database and relaxing it with the learned potential PET-OMat"}, "ground_state": {"method": "r²SCAN", "program": "dft", "energy_above_hull_meV_per_atom": 0, "magnetic_order": "none"}, "notes_on_the_results": {"notes": ["By Löwdin's projections, Al's p orbital along the axis of Vzz holds 0.43 electrons, and the two across it 0.41 each on average. These counts move charge from anions to cations, so they compare only between sites with like neighbours, and to about 0.03 electron. In our tests an imbalance of under 0.2 electron followed the gradient poorly.", "Where the asymmetry is near 1, Vzz's sign and axis say little."]}, "run_times": {"this_property": ["r²SCAN single point with electric field gradients (14 atoms, 256 k-points): 22 s on 4 vCPUs (AMD EPYC).", "r²SCAN single point (14 atoms, 256 k-points): 20 s on 4 vCPUs (AMD EPYC).", "Together these used 2.8 vCPU-minutes."]}}